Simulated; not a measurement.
{"reaction": "CoBr2 → CoBr + Br", "what": "Loss of Br from cobalt dibromide as a radical, in the gas", "about": "Each species is calculated as one uncharged molecule in vacuum, in its lowest form found, whatever its form in a real solid, liquid or vapour. Molecules are chosen to fill series, and some have never been made.", "series": ["Loss of Br from MBr2 as a radical, in the gas", "Loss of X from CoX2 as a radical, in the gas", "Loss of Br from CoBrₙ as a radical, in the gas"], "method": {"program": "The DFT code, in Gaussian basis sets, with all electrons and scalar relativity (X2C).", "structures": "Shapes, conformers and spins were searched with the learned potential OrbMol-v2. The lowest few of each spin were then relaxed in PBE0-D3(BJ), which also gave the harmonic vibrations. That used x2c-TZVPPall on C and H, and the energies' basis on other atoms.", "energies": "Single points on those structures, each with a search for lower electronic states, in x2c-TZVPPall (quadruple zeta from K on) with added diffuse functions, and with no counterpoise correction. Open shells are unrestricted, and so is a singlet where that lowers it. Each species has the spin that is lowest in ωB97M-V, which is the main method. ωB97M(2) is a double hybrid. Its second-order term can fail badly for a partly filled d shell, above all in the first row.", "CCSD(T)": "On restricted Hartree–Fock orbitals, in x2c-TZVPPall, plus MP2's change on going to x2c-QZVPPall with added diffuse functions. Hf to Hg instead have cc-pwCVTZ-PP and cc-pwCVQZ-PP, with core potentials. The valence is correlated, with any shells just under it, and the rest is frozen. It isn't extrapolated to a complete basis.", "thermal_terms": "An ideal gas at 1 bar, of rigid rotors with PBE0-D3(BJ)'s unscaled harmonic vibrations. The entropy of modes under about 100 cm⁻¹ is damped by Grimme's formula. Only one conformer counts, so entropies and free energies of floppy molecules are rough. All the methods share these terms, and the spin–orbit shift.", "charges_and_bond_orders": "Intrinsic charges and spin populations come from the DFT code's own form of intrinsic atomic orbitals, and bond orders are Wiberg–Mayer indices in similar orbitals.", "spin_orbit_coupling": "Only degenerate radicals' first-order lowering is counted, from their PBE0 orbitals, or for a free atom from the DFT code's built-in PBE atom."}, "check_against_measurements": "On 30 measured transition metals' bond enthalpies (nearly all to F, Cl or methyl, and none of them to Zr or Hf), ωB97M-V is off by a mean of 18 kJ/mol (4.8%), and passes the marks that were set beforehand. Its changes between like molecules are 23% off, and 47 of the 49 clear ones have the right sign. The other methods' mean errors are PBE0-D3(BJ) 3.7%, r²SCAN-D4 6.2%, ωB97M(2) 5.3%, CCSD(T) 3.8% on 25. CCSD(T)'s leaves out 1 case with a free Cu atom or opposed spins, withheld by a rule made after this check showed that such values can be far off.", "check_of_the_search": "Of 139 random reactions that were searched again, with 2.5 times the effort and other random starts, 0 of 263 species and 2 of 32 saddles came out over 4 kJ/mol lower. The largest fall in a barrier was 41 kJ/mol (13%). The reaction enthalpies moved by a mean of 0.1 kJ/mol (0.04%). That leaves out 1 whose repeat hadn't ended.", "doubts": ["Some of these results are doubtful; see the notes after them."], "products_less_reactants": {"enthalpy_at_298_K_kJ_per_mol": {"ωB97M-V": 337.9, "PBE0-D3(BJ)": 356.5, "r²SCAN-D4": 366.4, "ωB97M(2)": 344.9, "CCSD(T)": 370.0}, "agreement": "The 5 values agree on its sign. They span 32 kJ/mol, or 9% of ωB97M-V's.", "its_parts_kJ_per_mol": {"ωB97M-V electronic energy": 358.7, "spin–orbit shift": -18.3, "PBE0-D3(BJ) zero-point energy": -2.6, "heating to 298 K": 0.1}, "PBE0-D3(BJ)_entropy_at_298_K_J_per_mol_K": 123, "ωB97M-V_Gibbs_energy_at_1_bar_kJ_per_mol": {"298 K": 301, "500 K": 275, "700 K": 248}, "D3(BJ)_dispersion's_part_of_PBE0's_value_kJ_per_mol": 4.1}, "the_broken_bond_in_PBE0-D3(BJ)": {"ligand": "Br", "distances_Å": {"Co–Br": 2.216}, "bond_order": 0.74, "relaxed_force_constant_N_per_m": 219, "ligand's_intrinsic_charge_e": -0.54, "ligand's_Bader_charge_e": -0.51, "electronic_energy_to_part_the_unrelaxed_fragments_kJ_per_mol": 377, "their_relaxation_afterwards_kJ_per_mol": {"the rest": 0, "the ligand": 0}}, "ceilings_on_the_rate": {"method": "A rough ceiling, as no path was searched: the equilibrium constant, times the rate at which the two products would rejoin if every collision of hard spheres 5 Å across did so, and at most kT/h. A barrier to rejoining, a change of spin or the need to line up makes the real rate lower, perhaps by powers of ten. It's the forward rate alone, in the high-pressure limit, so a small molecule at a reactor's pressure can be far slower, and a surface far faster. The rates aren't checked against measurements, and an error of 10 kJ/mol changes one 8-fold at 300 °C. The methods share their entropies, whose error can be tenfold too, and isn't in the spread.", "200 °C": {"log10_of_the_rate_per_s": {"ωB97M-V": -21.0, "PBE0-D3(BJ)": -23.1, "r²SCAN-D4": -24.2, "ωB97M(2)": -21.8, "CCSD(T)": -24.6}, "spread_across_methods_in_powers_of_ten": 3.5, "in_ωB97M-V": {"set_by": "the products' parting", "ΔH_kJ_per_mol": 337, "log10_of_the_prefactor_of_exp(−ΔH/RT)_per_s": 16.2}}, "300 °C": {"log10_of_the_rate_per_s": {"ωB97M-V": -14.5, "PBE0-D3(BJ)": -16.2, "r²SCAN-D4": -17.1, "ωB97M(2)": -15.1, "CCSD(T)": -17.4}, "spread_across_methods_in_powers_of_ten": 2.9, "in_ωB97M-V": {"set_by": "the products' parting", "ΔH_kJ_per_mol": 337, "log10_of_the_prefactor_of_exp(−ΔH/RT)_per_s": 16.2}}, "400 °C": {"log10_of_the_rate_per_s": {"ωB97M-V": -9.9, "PBE0-D3(BJ)": -11.3, "r²SCAN-D4": -12.1, "ωB97M(2)": -10.4, "CCSD(T)": -12.4}, "spread_across_methods_in_powers_of_ten": 2.5, "in_ωB97M-V": {"set_by": "the products' parting", "ΔH_kJ_per_mol": 337, "log10_of_the_prefactor_of_exp(−ΔH/RT)_per_s": 16.2}}}, "species": [{"species": "CoBr2", "name": "cobalt dibromide", "formula": "Br2Co", "spin": "quartet", "⟨S²⟩_in_ωB97M-V": 3.762, "spins_tried": ["doublet", "quartet"], "starts_relaxed": {"by the learned potential": 14, "by DFT, until clearly higher": 7}, "in_PBE0-D3(BJ)": {"bonds_to_the_centre": [{"ligand": "Br", "count": 2, "distances_Å": {"Co–Br": 2.216}, "bond_order": 0.74, "relaxed_force_constant_N_per_m": 219, "ligand's_intrinsic_charge_e": -0.54}], "angles_degrees": {"Br–Co–Br": [180]}, "centre's_charge_e": {"intrinsic": 1.08, "Bader": 1.02}, "centre's_intrinsic_spin_population": 2.71, "dipole_moment_D": 0.0, "highest_filled_level_eV": -8.58, "orbital_gap_eV": 4.79, "zero_point_energy_kJ_per_mol": 4.5, "entropy_at_298_K_J_per_mol_K": 307, "strongest_harmonic_infrared_bands_[cm⁻¹,km/mol]": [[411, 101]], "atoms_Å": "Co 0.000 0.000 0.000; Br -1.099 -1.861 -0.490; Br 1.099 1.861 0.490"}}, {"species": "CoBr", "name": "cobalt monobromide", "formula": "BrCo", "spin": "triplet", "⟨S²⟩_in_ωB97M-V": 2.064, "spins_tried": ["singlet", "triplet", "quintet"], "electronic_energies_of_other_low_spins_over_this_one_kJ_per_mol": {"broken-symmetry singlet (a mixture of spins, with ⟨S²⟩ = 1.00 in ωB97M-V)": {"ωB97M-V": 76.9, "PBE0-D3(BJ)": 75.0, "r²SCAN-D4": 91.1, "ωB97M(2)": 70.6}}, "starts_relaxed": {"by the learned potential": 22, "by DFT, until clearly higher": 3}, "in_PBE0-D3(BJ)": {"bonds_to_the_centre": [{"ligand": "Br", "count": 1, "distances_Å": {"Co–Br": 2.208}, "bond_order": 0.8, "relaxed_force_constant_N_per_m": 196, "ligand's_intrinsic_charge_e": -0.54}], "centre's_charge_e": {"intrinsic": 0.54, "Bader": 0.53}, "centre's_intrinsic_spin_population": 1.96, "dipole_moment_D": 4.69, "highest_filled_level_eV": -6.16, "orbital_gap_eV": 3.11, "zero_point_energy_kJ_per_mol": 1.9, "entropy_at_298_K_J_per_mol_K": 254, "strongest_harmonic_infrared_bands_[cm⁻¹,km/mol]": [[313, 16]], "atoms_Å": "Co 0.000 0.000 0.000; Br -1.203 -1.821 -0.331"}}, {"species": "Br", "name": "bromine atom", "formula": "Br", "smiles": "[Br]", "spin": "doublet", "⟨S²⟩_in_ωB97M-V": 0.752}], "notes_on_the_results": {"doubts": ["ωB97M-V's reaction energy is 32 kJ/mol below CCSD(T)'s 391 (both electronic), so the main value is unsure.", "CCSD(T) is unsure for CoBr, whose T1 diagnostic is 0.050."]}, "run_times": ["search over shapes, conformers and spins, with the learned potential OrbMol-v2, 2 runs (2 to 3 atoms): 10 to 14 s each on 4 vCPUs (AMD EPYC).", "PBE0-D3(BJ) relaxations and vibrations, in the DFT code, 3 runs (1 to 3 atoms): 7 to 1,824 s each on 4 vCPUs (AMD EPYC, Intel Xeon).", "single points in four functionals, with PBE0's charges and bond orders, in the DFT code, 4 runs (1 to 3 atoms): 12 to 337 s each on 4 vCPUs (AMD EPYC, Intel Xeon).", "CCSD(T) in a triple-zeta basis, and MP2 in a quadruple-zeta one, in the DFT code (3 atoms): 143 s on 8 vCPUs (AMD EPYC).", "CCSD(T) in a triple-zeta basis, and MP2 in a quadruple-zeta one, in the DFT code, 2 runs (1 to 2 atoms): 4 to 100 s each on 4 vCPUs (AMD EPYC).", "PBE0-D3(BJ) single points of the two unrelaxed fragments, in the DFT code (2 atoms): 16 s on 4 vCPUs (AMD EPYC)."]}